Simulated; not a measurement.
{"formula": "LaScC", "space_group": "Pmmn", "property": "surface energy and work function", "of": {"face": "(0 0 1)", "termination": "La, with C at 1.82 Å beneath it as cut"}, "method": {"name": "r²SCAN+rVV10 on a slab", "program": "dft", "known_error": "In our r²SCAN tests, work functions were 0.2 eV too low on average and up to 0.7 (37 faces of 16 crystals), and five elements' mean surface energies within 21% of measurement; compounds' are untested."}, "notes": ["The surface stress is rough: in our test on one face of a metal, it went from 0.8 to 1.9 N/m with the mesh and the thickness.", "Layers, chains or molecules can stay where the learned potential left them, with forces under the limit, so the outer atoms' moves are unsure.", "The cut breaks no bond between nearest neighbours.", "The slab is bare and stoichiometric. A learned potential (PET-OMat) chose its cut and starting positions, from which r²SCAN+rVV10 relaxed it. A reconstruction may have been missed, and no other thickness was tried."], "values": {"surface_energy_J_per_m2": 0.57, "cleavage_energy_meV_per_A2": 70.7, "work_function_eV": 2.55, "tensile_surface_stress_averaged_over_directions_N_per_m": 0.9, "outer_atoms_move_out_from_slab_middle_A": {"La": -0.04}}, "structure": {"origin_choice": 2, "cell": {"a": 3.548, "b": 4.616, "c": 8.433}, "sites": [["La", "2a", 0.25, 0.25, 0.18], ["Sc", "2a", 0.25, 0.25, 0.572], ["C", "2b", 0.25, 0.75, 0.6044]], "relaxed_in": "r²SCAN+rVV10", "starting_structure": "a calculated one from the Alexandria database", "slab": {"atoms": 12, "thickness_A": 16.9, "surface_cell": {"a": 3.55, "b": 4.62, "gamma": 90.0}}}, "ground_state": {"method": "r²SCAN+rVV10", "program": "dft", "energy_above_hull_meV_per_atom": 50, "magnetic_order": "none"}, "run_times": {"this_property": ["The learned potential PET-OMat, first guess at the structure, which DFT may not use (6 atoms): 7 s on 4 vCPUs (AMD EPYC).", "The learned potential PET-OMat, screening and relaxations of candidate slabs, 3 runs (at most 112 atoms): from 58 s to 80 s (both of those: 1 face) on 16 vCPUs, summing to 3.6 min.", "r²SCAN+rVV10 relaxation in a fixed cell, 3 runs (cell with vacuum): from 11 s (12 atoms, 88 k-points, 4 steps) to 64 s (30 atoms, 33 k-points, 6 steps) on 16 vCPUs, summing to 1.9 min.", "r²SCAN+rVV10 single point, 6 runs: from 11 s (6 atoms, 1,728 k-points) to 89 s (30 atoms, 80 k-points, cell with vacuum) on 16 vCPUs, summing to 3.8 min.", "Together these used 2.5 vCPU-hours.", "These runs were for 3 cuts of its faces together."]}}